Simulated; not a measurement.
{"formula": "YMn2Ge2", "space_group": "I4/mmm", "property": "surface energy and work function", "of": {"face": "(1 0 1)", "termination": "Ge, with Mn at 0.51 Å beneath it as cut"}, "method": {"name": "r²SCAN on a slab", "program": "dft", "known_error": "In our r²SCAN tests on four faces of Fe and Ni, work functions were 0.25 to 1.0 eV too low, and Fe's mean surface energy matched measurement; other magnets' are untested."}, "notes": ["The slab was started in the crystal's magnetic order, and no other was tried at the face.", "The surface stress is rough: in our test on one face of a metal, it went from 0.8 to 1.9 N/m with the mesh and the thickness.", "The moments are sizes, for each element's outermost atoms, however deep those lie. Each is within a sphere whose radius is about 0.4 of its atom's shortest bond, so a change in that bond at the face changes the value by that alone.", "The cut breaks 16.9 Y–Ge (3.14 to 3.15 Å), 8.4 Mn–Ge (2.49 to 2.52 Å), 8.4 Mn–Mn (2.88 Å), 8.4 Y–Mn (3.38 to 3.42 Å) and 4.2 Ge–Ge (2.51 to 2.53 Å) bonds per nm², for the two new faces together.", "The slab is bare and stoichiometric. A learned potential (PET-OMat) chose its cut and starting positions, from which r²SCAN relaxed it. A reconstruction may have been missed, and no other thickness was tried.", "The remaining notes are on the crystal's structure and ground state.", "r²SCAN can give a metal moments that are too large, or that the real one lacks, and can choose the wrong order.", "r²SCAN's large moments on Mn made several metals' volumes over 5% too large in our tests."], "caution": "The crystal's structure or ground state is in some doubt; see the notes after the results.", "structure": {"cell": {"a": 4.079, "c": 10.883}, "sites": [["Y", "2a", 0, 0, 0], ["Mn", "4d", 0, 0.5, 0.25], ["Ge", "4e", 0, 0, 0.3843]], "relaxed_in": "r²SCAN", "starting_structure": "a calculated one from the Materials Project", "slab": {"atoms": 60, "thickness_A": 11.5, "surface_cell": {"a": 4.08, "b": 23.24, "gamma": 90.0}}}, "values": {"surface_energy_J_per_m2": 1.4, "work_function_eV": 4.75, "tensile_surface_stress_averaged_over_directions_N_per_m": 1.1, "outer_atoms_move_out_from_slab_middle_A": {"Ge": -0.05}, "moment_within_spheres_of_topmost_atoms_μB": {"Mn": 3.95}, "their_moment_within_spheres_in_the_crystal_μB": {"Mn": 3.53}}, "ground_state": {"method": "r²SCAN", "program": "dft", "energy_above_hull_meV_per_atom": 0, "magnetic_order": "antiferromagnetic"}, "notes_on_the_results": {"notes": ["The remaining notes are on the crystal's structure and ground state.", "In its magnetic order, a distortion shifts atoms by up to 0.03 Å, which is averaged out in the structure that is given."]}, "run_times": {"this_property": ["The learned potential PET-OMat, first guess at the structure, which DFT may not use (20 atoms): 13 s on 4 vCPUs (AMD EPYC).", "The learned potential PET-OMat, screening and relaxations of candidate slabs, 4 runs: from 42 s (at most 96 atoms, 1 face) to 87 s (at most 101 atoms, 2 faces) on 16 vCPUs, summing to 3.9 min.", "r²SCAN relaxation in a fixed cell, 3 runs (spin-polarised, cell with vacuum, 5 steps): from 7 s (40 atoms, 45 k-points) to 13 s (80 atoms, 18 k-points) on one H100 GPU, summing to 30 s.", "r²SCAN relaxation in a fixed cell (20 atoms, 81 k-points, spin-polarised, cell with vacuum, 5 steps): 4.9 min on 4 vCPUs (Intel Xeon 6975P-C).", "r²SCAN single point, 4 runs (spin-polarised): from 6 s (20 atoms, 714 k-points) to 10 s (80 atoms, 28 k-points, cell with vacuum) on one H100 GPU, summing to 31 s.", "r²SCAN single point, 3 runs (20 atoms, spin-polarised): from 4.1 min (588 k-points) to 6.4 min (672 k-points) on 4 vCPUs (Intel Xeon), summing to 17 min.", "r²SCAN single point (40 atoms, 294 k-points, spin-polarised): 2.7 min on 16 vCPUs (Intel Xeon).", "Together these used 3.2 vCPU-hours and 61 s of an H100.", "These runs were for 4 cuts of its faces together."]}}